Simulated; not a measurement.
{"formula": "C7H7NO3S", "space_group": "P-1", "property": "effective masses", "method": {"name": "r²SCAN+rVV10 without spin–orbit coupling or phonons, as the bare bands' conductivity masses, averaged over each edge's carriers at 300 K", "program": "The DFT code and BoltzTraP2 26.3.1"}, "notes": ["A carrier's mass is the harmonic mean over directions.", "The distance to the next band is the least at one k-point, among the states within 0.1 eV of the edge.", "Coordinates of k are in the reciprocal axes of the conventional cell."], "caution": "The crystal's structure or ground state is in some doubt; see the notes after the results.", "structure": {"cell": {"a": 6.056, "b": 7.651, "c": 7.927, "alpha": 85.16, "beta": 88.26, "gamma": 86.58}, "sites": [["C", "2i", 0.073, 0.2441, 0.2687], ["C", "2i", 0.0889, 0.2907, 0.5619], ["C", "2i", 0.1135, 0.7826, 0.4025], ["C", "2i", 0.1314, 0.8279, 0.697], ["C", "2i", 0.1842, 0.3055, 0.3996], ["C", "2i", 0.2245, 0.8428, 0.5345], ["C", "2i", 0.3738, 0.7083, 0.9644], ["H", "2i", 0.1449, 0.2505, 0.1415], ["H", "2i", 0.1828, 0.7935, 0.2751], ["H", "2i", 0.2324, 0.6355, 0.0124], ["H", "2i", 0.342, 0.3641, 0.3795], ["H", "2i", 0.3813, 0.9021, 0.5101], ["H", "2i", 0.4686, 0.6354, 0.8718], ["H", "2i", 0.4749, 0.7397, 0.0677], ["O", "2i", 0.1234, 0.3422, 0.8425], ["O", "2i", 0.3842, 0.4216, 0.6645], ["O", "2i", 0.4655, 0.0063, 0.7841], ["N", "2i", 0.2071, 0.3556, 0.6989], ["S", "2i", 0.2713, 0.9165, 0.8648]], "relaxed_in": "r²SCAN+rVV10", "starting_structure": "a measured one from the Crystallography Open Database"}, "values": {"electron_mass_mₑ": 4.4, "electron_masses_by_direction_mₑ": {"at 11° from [101]": 2.1, "at 7° from [10−1]": 6.1, "at 6° from the normal to the ac plane": 23}, "electron_density_of_states_mass_mₑ": 6.6, "effective_density_of_conduction_states_at_300_K_per_cm3": 4.3e+20, "conduction_bottom_at": "near k = (−0.4, 0.33, 0.3)", "distance_to_the_next_conduction_band_eV": 0.01, "hole_mass_mₑ": 5.3, "hole_masses_by_direction_mₑ": {"at 18° from [1−10]": 2.9, "at 4° from [111]": 7.5, "at 17° from [01−1]": 12}, "hole_density_of_states_mass_mₑ": 7.2, "effective_density_of_valence_states_at_300_K_per_cm3": 4.9e+20, "valence_top_at": "near k = (0.1, 0.16, −0.35)", "distance_to_the_next_valence_band_eV": 0.19}, "ground_state": {"method": "r²SCAN+rVV10", "program": "dft", "energy_above_hull_meV_per_atom": 417, "magnetic_order": "none"}, "notes_on_the_results": {"notes": ["The remaining notes are on the crystal's structure and ground state.", "In our tests on crystals of molecules, so narrow a gap in r²SCAN+rVV10 was typically 25 to 40% narrower than HSE06's, which may itself be too narrow."], "on_the_method": {"known_error": "We have no test on crystals of molecules or on bands as narrow as its electrons' and holes', whose masses depend strongly on the functional, and whose real carriers often hop as small polarons."}}, "run_times": {"this_property": ["r²SCAN+rVV10 single point with band energies, 6 runs (38 atoms, 36 k-points): from 10 s (bands at 2 k-points) to 24 s (bands at 320 k-points) on 16 vCPUs, summing to 1.7 min.", "BoltzTraP2, band interpolation and Boltzmann transport (38 atoms, 4 bands, 377 irreducible k-points): 4 s on 4 vCPUs (Intel Xeon).", "Together these used 27 vCPU-minutes."]}}